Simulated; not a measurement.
{"formula": "CaMnI4", "space_group": "C2/m", "property": "Bader charges", "method": {"name": "r²SCAN+U+rVV10 (U = 1.7 eV on Mn), with Bader's analysis of the density", "program": "our DFT code", "known_error": "In our tests on over 100 crystals, our DFT code's and VASP's mean charges of an element differed by 0.01 e in the median, and by about 0.3 e at most, in perchlorates, where our DFT code's match a calculation with all the electrons."}, "notes": ["A Bader charge is not an oxidation state: in a salt it's usually smaller, and in an alloy it also counts how the atoms share the space.", "Our own script averages the atoms' charges, and gives any maximum of the density on a bond between two like atoms of a non-metal or metalloid to those atoms.", "The values leave out spin–orbit coupling.", "The remaining notes are on the crystal's structure and ground state.", "In our tests on five chlorides and bromides, the gap in r²SCAN with a U was up to 1.5 eV too narrow.", "With spin–orbit coupling a gap in r²SCAN+U+rVV10 is usually too narrow, so it needn't be nearer the real one than the gap without.", "r²SCAN+U+rVV10 can choose the wrong magnetic order, or give one to a crystal that really has none."], "values": {"mean_charges_e": {"Ca": 1.51, "Mn": 1.23, "I": -0.68}, "mean_basin_volumes_Å3": {"Ca": 14.2, "Mn": 14.0, "I": 48.4}}, "structure": {"cell": {"a": 15.701, "b": 4.29, "c": 7.496, "beta": 118.14}, "sites": [["Ca", "2a", 0, 0, 0], ["Mn", "2d", 0, 0.5, 0.5], ["I", "4i", 0.1224, 0, 0.7728], ["I", "4i", 0.3742, 0, 0.6909]], "relaxed_in": "r²SCAN+U+rVV10 (U = 1.7 eV on Mn)", "starting_structure": "a calculated one, made by putting other elements into a structure from the Materials Project or the Crystallography Open Database and relaxing it with the learned potential PET-OMat"}, "ground_state": {"method": "r²SCAN+U+rVV10", "program": "our DFT code", "energy_above_hull_meV_per_atom": 16, "magnetic_order": "antiferromagnetic"}, "run_times": {"this_property": ["Our DFT code, r²SCAN+U+rVV10 single point with Bader charges (12 atoms, 120 k-points, spin-polarised): 64 s on 16 vCPUs (Intel Xeon)."]}}